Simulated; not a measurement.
{"formula": "Zr2ZnGa2", "space_group": "C2/m", "property": "plasma frequency and Fermi velocity", "method": {"name": "r²SCAN", "program": "The DFT code and BoltzTraP2 26.3.1", "known_error": "In our tests on 28 metals, its plasma frequencies missed the measured ones by 13% in the median and were mostly too high, most of all in the magnets Fe and FeSn, at 1.7 and 2.6 times the measured."}, "notes": ["BoltzTraP2 interpolated the bands from 2466 irreducible k-points. The sums over the Fermi surface are at 300 K, without spin–orbit coupling. The plasma frequency is Drude's, unscreened. All electrons are taken to have one mean free path λ, which isn't calculated. Correlations that make electrons heavier are left out."], "values": {"plasma_frequency_eV": 2.79, "rms_fermi_velocity_1e5_m_per_s": 2.79, "resistivity_times_mean_free_path_1e-16_ohm_m2": 20.0, "lowest_plasma_frequency_eV": 2.53, "highest_plasma_frequency_eV": 3.19, "resistivity_times_mean_free_path_along_best_axis_1e-16_ohm_m2": 15.8, "resistivity_times_mean_free_path_along_worst_axis_1e-16_ohm_m2": 23.7}, "structure": {"cell": {"a": 10.218, "b": 4.014, "c": 9.817, "beta": 116.85}, "sites": [["Zr", "4i", 0.0051, 0, 0.1794], ["Zr", "4i", 0.1872, 0, 0.6035], ["Zn", "4i", 0.2868, 0, 0.1629], ["Ga", "4i", 0.3606, 0, 0.9359], ["Ga", "4i", 0.4675, 0, 0.6094]], "relaxed_in": "r²SCAN", "starting_structure": "a calculated one from the Alexandria database"}, "ground_state": {"method": "r²SCAN", "program": "dft", "energy_above_hull_meV_per_atom": 21, "magnetic_order": "none"}, "notes_on_the_results": {"notes": ["The plasma frequency is 3.19 eV at 13° from the normal to the ab plane, 2.61 at 13° from a and 2.53 along b, with a root mean square of 2.79. On their own k-mesh, these sums have 0.69 states per eV and atom at the Fermi level.", "The resistivity times λ is 15.8 × 10⁻¹⁶ Ω m² at 10° from the normal to the ab plane, 22.3 at 10° from a and 23.7 along b, with a harmonic mean of 20.0."]}, "run_times": {"this_property": ["r²SCAN single point with band energies, 7 runs (10 atoms, 288 k-points): from 10 s (bands at 326 k-points) to 56 s (bands at 2,466 k-points) on 16 vCPUs (AMD EPYC), summing to 2.5 min.", "BoltzTraP2, band interpolation and Boltzmann transport, 4 runs (10 atoms, 6 bands): from 3 s (134 irreducible k-points) to 25 s (2,466 irreducible k-points) on 4 vCPUs (Intel Xeon), summing to 36 s.", "Together these used 42 vCPU-minutes."]}}